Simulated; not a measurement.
{"formula": "LaCuSnS3", "space_group": "Pnma", "property": "effective masses", "method": {"name": "r²SCAN without spin–orbit coupling or phonons, as the bare bands' conductivity masses, averaged over each edge's carriers at 300 K", "program": "The DFT code and BoltzTraP2 26.3.1", "known_error": "In our tests against HSE06 with spin–orbit coupling, r²SCAN's mean masses were 8% off for the electrons of 12 semiconductors and 13% off for the holes of nine, which were mostly too light."}, "notes": ["A carrier's mass is the harmonic mean over directions.", "The distance to the next band is the least at one k-point, among the states within 0.1 eV of the edge.", "Spin–orbit coupling on its heavy atoms can change the masses markedly.", "The remaining notes are on the crystal's structure and ground state.", "r²SCAN puts Cu's and Ag's filled d levels too high, so such a compound's gap is typically 0.6 to 1.1 eV too narrow, and can close."], "structure": {"cell": {"a": 8.079, "b": 4.129, "c": 15.997}, "sites": [["La", "4c", 0.2385, 0.25, 0.0411], ["Cu", "4c", 0.1267, 0.25, 0.3703], ["Sn", "4c", 0.0984, 0.25, 0.7643], ["S", "4c", 0.0118, 0.25, 0.6004], ["S", "4c", 0.194, 0.25, 0.2253], ["S", "4c", 0.3764, 0.25, 0.4373]], "relaxed_in": "r²SCAN", "starting_structure": "a calculated one from the Open Quantum Materials Database"}, "values": {"electron_mass_mₑ": 0.37, "electron_masses_by_direction_mₑ": {"along a": 0.25, "along b": 0.25, "along c": 31}, "electron_density_of_states_mass_mₑ": 0.96, "effective_density_of_conduction_states_at_300_K_per_cm3": 2.4e+19, "conduction_bottom_at": "Γ", "distance_to_the_next_conduction_band_eV": 0.0, "hole_mass_mₑ": 0.38, "hole_masses_by_direction_mₑ": {"along b": 0.23, "along a": 0.3, "along c": 4.4}, "hole_density_of_states_mass_mₑ": 0.57, "effective_density_of_valence_states_at_300_K_per_cm3": 1.1e+19, "valence_top_at": "Γ", "distance_to_the_next_valence_band_eV": 0.0}, "ground_state": {"method": "r²SCAN", "program": "dft", "energy_above_hull_meV_per_atom": 48, "magnetic_order": "none"}, "run_times": {"this_property": ["r²SCAN single point with band energies, 6 runs (24 atoms, 16 k-points): from 14 s (bands at 28 k-points) to 68 s (bands at 320 k-points) on 16 vCPUs (AMD EPYC), summing to 4.2 min.", "r²SCAN single point with band energies (24 atoms, 16 k-points, bands at 1 k-point): 11 s on 4 vCPUs (AMD EPYC).", "BoltzTraP2, band interpolation and Boltzmann transport (24 atoms, 8 bands, 506 irreducible k-points): 10 s on 4 vCPUs (AMD EPYC).", "Together these used 69 vCPU-minutes."]}}